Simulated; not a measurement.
{"formula": "ScCu4Zn", "space_group": "F-43m", "property": "plasma frequency and Fermi velocity", "method": {"name": "r²SCAN", "program": "The DFT code and BoltzTraP2 26.3.1", "known_error": "In our tests on 28 metals, its plasma frequencies missed the measured ones by 13% in the median and were mostly too high, most of all in the magnets Fe and FeSn, at 1.7 and 2.6 times the measured."}, "notes": ["BoltzTraP2 interpolated the bands from 1440 irreducible k-points. The sums over the Fermi surface are at 300 K, without spin–orbit coupling. The plasma frequency is Drude's, unscreened. All electrons are taken to have one mean free path λ, which isn't calculated. Correlations that make electrons heavier are left out."], "structure": {"cell": {"a": 6.869}, "sites": [["Sc", "4a", 0, 0, 0], ["Cu", "16e", 0.6244, 0.6244, 0.6244], ["Zn", "4c", 0.25, 0.25, 0.25]], "relaxed_in": "r²SCAN", "starting_structure": "a calculated one from the Alexandria database"}, "values": {"plasma_frequency_eV": 4.72, "rms_fermi_velocity_1e5_m_per_s": 4.93, "resistivity_times_mean_free_path_1e-16_ohm_m2": 11.3}, "ground_state": {"method": "r²SCAN", "program": "dft", "energy_above_hull_meV_per_atom": 0, "magnetic_order": "none"}, "notes_on_the_results": {"notes": ["On their own k-mesh, these sums have 0.47 states per eV and atom at the Fermi level."]}, "run_times": {"this_property": ["r²SCAN single point with band energies, 7 runs (6 atoms, 8×8×8 k-mesh): from 8 s (bands at 45 k-points) to 27 s (bands at 320 k-points) on 4 vCPUs (AMD EPYC), summing to 2.3 min.", "r²SCAN single point with band energies, 2 runs (6 atoms, 8×8×8 k-mesh): 13 s (bands at 560 k-points) and 18 s (bands at 1,440 k-points) on 16 vCPUs (AMD EPYC).", "BoltzTraP2, band interpolation and Boltzmann transport, 5 runs (6 atoms, 4 bands): from 7 s (45 irreducible k-points) to 43 s (1,440 irreducible k-points) on 4 vCPUs (AMD EPYC), summing to 81 s.", "Together these used 23 vCPU-minutes."]}}